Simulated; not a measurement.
{"formula": "YRhGe", "space_group": "Cmcm", "property": "Bader charges", "method": {"name": "r²SCAN, with Bader's analysis of the density", "program": "our DFT code", "known_error": "In our tests on over 100 crystals, our DFT code's and VASP's mean charges of an element differed by 0.01 e in the median, and by about 0.3 e at most, in perchlorates, where our DFT code's match a calculation with all the electrons."}, "notes": ["A Bader charge is not an oxidation state: in a salt it's usually smaller, and in an alloy it also counts how the atoms share the space.", "Our own script averages the atoms' charges, and gives any maximum of the density on a bond between two like atoms of a non-metal or metalloid to those atoms.", "Electrons between the atoms, as in an electride, count as an atom's unless the density has a maximum there."], "caution": "The crystal's structure or ground state is in some doubt; see the notes after the results.", "structure": {"cell": {"a": 3.65, "b": 10.681, "c": 5.762}, "sites": [["Y", "4c", 0, 0.3178, 0.25], ["Rh", "4a", 0, 0, 0], ["Ge", "4c", 0, 0.6032, 0.25]], "relaxed_in": "r²SCAN", "starting_structure": "a calculated one from the Open Quantum Materials Database"}, "values": {"mean_charges_e": {"Y": 1.63, "Rh": -0.89, "Ge": -0.74}, "mean_basin_volumes_Å3": {"Y": 15.4, "Rh": 20.4, "Ge": 20.4}}, "ground_state": {"method": "r²SCAN", "program": "our DFT code", "energy_above_hull_meV_per_atom": 32, "magnetic_order": "none"}, "notes_on_the_results": {"notes": ["The remaining notes are on the crystal's structure and ground state.", "The crystal lies 32 meV per atom above another structure of this formula, one from the Materials Project in space group Pnma."]}, "run_times": {"this_property": ["Our DFT code, r²SCAN single point with Bader charges (6 atoms, 900 k-points): 24 s on 4 vCPUs (AMD EPYC)."]}}